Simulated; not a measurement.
{"formula": "Ti2InS", "space_group": "R3m", "property": "electric field gradients and quadrupole couplings", "method": {"name": "r²SCAN", "program": "dft", "known_error": "In our tests on 74 crystals, 83 quadrupole couplings of various elements lay typically 10% from the measured ones, and within 25% four times in five, though small ones can be far off."}, "notes": ["The gradients are for atoms at rest. Vzz is the tensor's principal value of largest size. A coupling is the size of eQVzz/h, for the isotope's tabulated quadrupole moment Q (Stone, IAEA, INDC(NDS)-0833, 2021). A site's number counts its element's sites in the structure's order.", "Spin–orbit coupling is left out, which can move the gradients at and beside In. In our tests it moved some heavy elements' by next to nothing, and Bi's in Bi₂Se₃ by over half."], "caution": "Some of these results are doubtful; see the notes after them.", "structure": {"cell": {"a": 3.364, "c": 21.654}, "sites": [["Ti", "3a", 0, 0, 0], ["Ti", "3a", 0, 0, 0.2102], ["In", "3a", 0, 0, 0.4374], ["S", "3a", 0, 0, 0.6053]], "relaxed_in": "r²SCAN", "starting_structure": "a calculated one from the Alexandria database"}, "values": {"sites": {"Ti1": {"Vzz_1e21_V_per_m2": -0.31, "asymmetry": 0.0, "isotope": "49Ti", "quadrupole_coupling_size_MHz": 1.87, "highest_NQR_line_MHz": 0.401}, "Ti2": {"Vzz_1e21_V_per_m2": -0.07, "asymmetry": 0.0, "isotope": "49Ti", "quadrupole_coupling_size_MHz": 0.426, "highest_NQR_line_MHz": 0.091}, "In": {"Vzz_1e21_V_per_m2": -19.7, "asymmetry": 0.0, "Vzz_axis": "along c", "isotope": "115In", "quadrupole_coupling_size_MHz": 368, "highest_NQR_line_MHz": 61.3}, "S": {"Vzz_1e21_V_per_m2": 0.29, "asymmetry": 0.0, "isotope": "33S", "quadrupole_coupling_size_MHz": 0.494, "highest_NQR_line_MHz": 0.247}}}, "ground_state": {"method": "r²SCAN", "program": "dft", "energy_above_hull_meV_per_atom": 80, "magnetic_order": "none"}, "notes_on_the_results": {"notes": ["By Löwdin's projections, In's p orbital along the axis of Vzz holds 1.03 electrons, and the two across it 0.67 each on average. These counts move charge from anions to cations, so they compare only between sites with like neighbours, and to about 0.03 electron. In our tests such counts followed large changes of a gradient, but not always those of about 10%.", "At Ti1, Ti2 and S, a coarser mesh of k-points may change the gradient by up to a quarter, or by 0.04 × 10²¹ V/m² where it is small."]}, "run_times": {"this_property": ["r²SCAN single point with electric field gradients (4 atoms, 17,150 k-points): 27 s on 16 vCPUs (Intel Xeon).", "r²SCAN single point with electric field gradients (4 atoms, 6,250 k-points): 35 s on 4 vCPUs (AMD EPYC).", "r²SCAN single point (4 atoms, 3,200 k-points): 23 s on 4 vCPUs (AMD EPYC).", "Together these used 11 vCPU-minutes."]}}